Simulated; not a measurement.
{"formula": "RhAu3Zn7", "space_group": "Cmcm", "property": "plasma frequency and Fermi velocity", "method": {"name": "r²SCAN", "program": "The DFT code and BoltzTraP2 26.3.1", "known_error": "In our tests on 28 metals, its plasma frequencies missed the measured ones by 13% in the median and were mostly too high, most of all in the magnets Fe and FeSn, at 1.7 and 2.6 times the measured."}, "notes": ["BoltzTraP2 interpolated the bands from 5591 irreducible k-points. The sums over the Fermi surface are at 300 K, without spin–orbit coupling. The plasma frequency is Drude's, unscreened. All electrons are taken to have one mean free path λ, which isn't calculated. Correlations that make electrons heavier are left out."], "values": {"plasma_frequency_eV": 5.72, "rms_fermi_velocity_1e5_m_per_s": 8.42, "resistivity_times_mean_free_path_1e-16_ohm_m2": 13.4, "lowest_plasma_frequency_eV": 5.45, "highest_plasma_frequency_eV": 6.21, "resistivity_times_mean_free_path_along_best_axis_1e-16_ohm_m2": 10.7, "resistivity_times_mean_free_path_along_worst_axis_1e-16_ohm_m2": 15.3}, "structure": {"cell": {"a": 2.854, "b": 21.483, "c": 11.011}, "sites": [["Rh", "4c", 0, 0.091, 0.25], ["Au", "4c", 0, 0.2371, 0.25], ["Au", "8f", 0, 0.0843, 0.5614], ["Zn", "4c", 0, 0.3712, 0.25], ["Zn", "8f", 0, 0.2104, 0.5718], ["Zn", "8f", 0, 0.3448, 0.6037], ["Zn", "8f", 0, 0.4834, 0.6245]], "relaxed_in": "r²SCAN", "starting_structure": "a calculated one from the Alexandria database"}, "ground_state": {"method": "r²SCAN", "program": "dft", "energy_above_hull_meV_per_atom": 65, "magnetic_order": "none"}, "notes_on_the_results": {"notes": ["The plasma frequency is 6.21 eV along a, 5.46 along c and 5.45 along b, with a root mean square of 5.72. On their own k-mesh, these sums have 0.27 states per eV and atom at the Fermi level.", "The resistivity times λ is 10.7 × 10⁻¹⁶ Ω m² along a, 15.2 along b and 15.3 along c, with a harmonic mean of 13.4."]}, "run_times": {"this_property": ["r²SCAN single point with band energies, 19 runs (22 atoms, 180 k-points): from 23 s (bands at 156 k-points) to 3.1 min (bands at 320 k-points) on 16 vCPUs, summing to 34 min.", "BoltzTraP2, band interpolation and Boltzmann transport, 5 runs (22 atoms): from 7 s (10 bands, 71 irreducible k-points) to 32 s (11 bands, 2,013 irreducible k-points) on 4 vCPUs, summing to 69 s.", "BoltzTraP2, band interpolation and Boltzmann transport (22 atoms, 11 bands, 5,591 irreducible k-points): 85 s on 32 vCPUs (AMD EPYC).", "Together these used 10 vCPU-hours."]}}